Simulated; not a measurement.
{"formula": "BaNb3O7N", "space_group": "Cm", "property": "effective masses", "method": {"name": "r²SCAN without spin–orbit coupling or phonons, as the bare bands' conductivity masses, averaged over each edge's carriers at 300 K", "program": "The DFT code and BoltzTraP2 26.3.1", "known_error": "We have no test on bands as narrow as its holes', whose masses depend strongly on the functional, and whose real carriers often hop as small polarons, while in our tests the electrons' masses of 12 semiconductors were 8% off HSE06's."}, "notes": ["A carrier's mass is the harmonic mean over directions.", "The distance to the next band is the least at one k-point, among the states within 0.1 eV of the edge.", "Values are capped at 50 mₑ. A heavier mass is only rough, and the interpolation's noise can make it far too light.", "Coordinates of k are in the reciprocal axes of the conventional cell.", "The remaining notes are on the crystal's structure and ground state.", "The gap in r²SCAN is typically 20 to 30% too narrow, by our tests."], "caution": "The crystal's structure or ground state is in some doubt; see the notes after the results.", "values": {"electron_mass_mₑ": 1.2, "electron_masses_by_direction_mₑ": {"along b": 0.54, "along c": 1.7, "along a": "over 50"}, "electron_density_of_states_mass_mₑ": 2.2, "effective_density_of_conduction_states_at_300_K_per_cm3": 8.1e+19, "conduction_bottom_at": "zone-boundary point k = (1, 0, 0)", "distance_to_the_next_conduction_band_eV": 0.31, "hole_mass_mₑ": 5.6, "hole_masses_by_direction_mₑ": {"along b": 1.9, "at 17° from [10−1]": "over 50", "at 26° from [101]": "over 50"}, "hole_density_of_states_mass_mₑ": 8.0, "effective_density_of_valence_states_at_300_K_per_cm3": 5.7e+20, "valence_top_at": "zone-boundary point k = (0, 0, 0.5)", "distance_to_the_next_valence_band_eV": 0.2}, "structure": {"cell": {"a": 20.885, "b": 3.845, "c": 8.994, "beta": 90.23}, "sites": [["Ba", "2a", 0, 0, 0], ["Ba", "2a", 0.0281, 0, 0.4824], ["Nb", "2a", 0.2454, 0, 0.0099], ["Nb", "2a", 0.3757, 0, 0.6977], ["Nb", "2a", 0.3804, 0, 0.3045], ["Nb", "2a", 0.6402, 0, 0.1826], ["Nb", "2a", 0.645, 0, 0.794], ["Nb", "2a", 0.7719, 0, 0.4889], ["O", "2a", 0.1654, 0, 0.8213], ["O", "2a", 0.3001, 0, 0.4921], ["O", "2a", 0.3066, 0, 0.1546], ["O", "2a", 0.3107, 0, 0.8347], ["O", "2a", 0.4296, 0, 0.4851], ["O", "2a", 0.4424, 0, 0.1679], ["O", "2a", 0.4472, 0, 0.8115], ["O", "2a", 0.5811, 0, 0.6609], ["O", "2a", 0.5932, 0, 0.9736], ["O", "2a", 0.7142, 0, 0.3418], ["O", "2a", 0.7197, 0, 0.6485], ["O", "2a", 0.7297, 0, 0.9679], ["O", "2a", 0.8572, 0, 0.3325], ["O", "2a", 0.8614, 0, 0.6444], ["N", "2a", 0.1689, 0, 0.1364], ["N", "2a", 0.5711, 0, 0.2958]], "relaxed_in": "r²SCAN", "starting_structure": "a calculated one from the Alexandria database"}, "ground_state": {"method": "r²SCAN", "program": "dft", "energy_above_hull_meV_per_atom": 101, "magnetic_order": "none"}, "notes_on_the_results": {"notes": ["Electrons, whose edge lies at the zone-boundary point k = (1, 0, 0): 0.54 mₑ along b, 1.73 along c and 190 along a, with a harmonic mean of 1.23. Their density-of-states mass, with all bands and valleys, is 2.19 mₑ. At the edge's own wavevector, the next band lies 0.49 eV higher. Among the states within 0.1 eV of the edge, that vertical distance falls to about 0.31 eV.", "The valence band comes within 0.02 eV of its top at the zone-boundary point k = (1, 0, 0) too.", "Holes, whose edge lies at the zone-boundary point k = (0, 0, 0.5): 1.88 mₑ along b, 180 at 17° from [10−1] and 2800 at 26° from [101], with a harmonic mean of 5.59. Their band comes within 0.02 eV of that edge at the zone-boundary point k = (1, 0, 0), where the gap counts as direct. Their density-of-states mass, with all bands and valleys, is 7.98 mₑ. At the edge's own wavevector, the next band lies 0.22 eV lower. Among the states within 0.1 eV of the edge, that vertical distance falls to about 0.20 eV.", "The remaining notes are on the crystal's structure and ground state.", "Another structure of this formula, one from the Materials Project in space group Cm too but with its atoms arranged differently, lies 16 meV per atom below the crystal."]}, "run_times": {"this_property": ["r²SCAN single point with band energies, 5 runs (24 atoms, 36 k-points): from 20 s (bands at 46 k-points) to 75 s (bands at 320 k-points) on 16 vCPUs (Intel Xeon), summing to 4.1 min.", "r²SCAN single point with band energies (24 atoms, 36 k-points, bands at 1 k-point): 20 s on 4 vCPUs (Intel Xeon).", "BoltzTraP2, band interpolation and Boltzmann transport (24 atoms, 4 bands, 474 irreducible k-points): 4 s on 4 vCPUs (AMD EPYC).", "Together these used 67 vCPU-minutes."]}}